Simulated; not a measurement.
{"formula": "NiCoO3", "space_group": "P-1", "property": "refractive index and optical absorption", "method": {"name": "r²SCAN+U by independent particles, moved to HSE06's gap, without excitons, local fields, phonons or spin–orbit coupling", "program": "dft", "known_error": "We have no test on magnets, and in our tests on 54 other crystals with direct gaps over 1.2 eV, it missed the refractive index measured below the gap by 3% on average."}, "notes": ["In a magnet one shift for all transitions is crude, and those within an ion's own shell, which colour many such crystals, are missing.", "The onsets share the error of HSE06's gap. In our tests on 44 magnetic insulators of 3d metals, HSE06 missed the measured gap, mostly an edge of absorption, by 0.7 eV on average, and was usually too wide.", "The remaining notes are on the crystal's structure and ground state.", "In our tests on oxides, the gap in r²SCAN with a U missed measured ones by 0.5 eV on average, and was about as often too wide as too narrow.", "r²SCAN+U can choose the wrong magnetic order, or give one to a crystal that really has none."], "caution": "The crystal's structure or ground state is in some doubt; see the notes after the results.", "structure": {"cell": {"a": 4.829, "b": 4.831, "c": 5.248, "alpha": 116.44, "beta": 90.66, "gamma": 119.27}, "sites": [["Ni", "2i", 0.146, 0.289, 0.4348], ["Co", "2i", 0.3372, 0.6858, 0.0261], ["O", "2i", 0.0612, 0.787, 0.2265], ["O", "2i", 0.276, 0.8208, 0.7633], ["O", "2i", 0.45, 0.5082, 0.2339]], "relaxed_in": "r²SCAN+U (U = 2.4 eV on Ni and 2.3 eV on Co)", "starting_structure": "a calculated one from the Materials Project"}, "values": {"refractive_index_at_long_wavelengths": 2.98, "electronic_permittivity": 8.89, "refractive_index_at_589_nm": 4.0, "refractive_index_at_589_nm_by_polarisation": {"at 54° from b": 3.52, "at 16° from a": 3.89, "at 5° from c": 4.53}, "birefringence_at_long_wavelengths": 0.262, "birefringence_at_589_nm": 1.007, "abbe_number": null, "onset_of_direct_absorption_at_1_per_μm_eV": 2.11, "onset_above_band_gap_eV": 0.09, "onset_of_direct_absorption_at_10_per_μm_eV": 2.19, "direct_absorption_at_589_nm_per_μm": 0, "efficiency_of_an_ideal_solar_cell_0.5_μm_thick_by_direct_absorption_percent": 19.5}, "ground_state": {"method": "r²SCAN+U", "program": "dft", "energy_above_hull_meV_per_atom": 67, "magnetic_order": "antiferromagnetic"}, "notes_on_the_results": {"notes": ["Every transition is moved up by 0.98 eV, which makes the least direct gap 2.11 eV, as in HSE06. The band gap in HSE06 is 2.02 eV, and without phonons nothing is absorbed between the two.", "The transition across r²SCAN+U's least direct gap is weak: its Kane energy 2|p|²/m is 0.05 eV, as a mean over polarisations. No transition at that point up to 3.0 eV higher has a mean Kane energy of 1 eV. But absorption is strong just above that gap, so the transition across the least direct gap doesn't describe the edge.", "The polarisations' onsets lie close together: their spread, from where one reaches 1 per μm to where all do, is 0.03 eV.", "Up to 9 eV, the mean ε₂, smoothed by 0.1 eV, has a peak of 11 at 3.3 eV.", "The mean index rises by 0.0336 from 656 to 486 nm, for an Abbe number of 90.0, which doesn't count, since the crystal absorbs at or near those wavelengths.", "Sunlight (AM1.5G) offers 14.1 mA/cm² above the band gap of 2.02 eV, of which a film 500 nm thick on a mirror, with no reflection at its front, absorbs 12.3 by direct transitions. With only the radiative loss of a perfect absorber with that gap, a film's efficiency would be 19.5%.", "The remaining notes are on the crystal's structure and ground state.", "The crystal's relaxation began in space group P1 with 10 atoms in the primitive cell, and ended within 0.03 Å of the higher symmetry of space group P-1.", "Against the structure on which the magnetic orders were first compared, the lowest one's relaxation strains the crystal by up to 1.7% and shifts atoms by up to 0.04 Å."]}, "run_times": {"this_property": ["HSE06 single point with band energies (20 atoms, 48 k-points, bands at 12 k-points, spin-polarised): 94 s on 16 vCPUs (AMD EPYC).", "r²SCAN+U single point with independent-particle optics (20 atoms, 210 k-points, 105-point k-mesh for the optics, 193 bands, k·p interpolation between the k-points, spin-polarised): 90 s on 16 vCPUs (AMD EPYC).", "r²SCAN+U single point with independent-particle optics (20 atoms, 210 k-points, 1 k-point for the optics, 65 empty bands, spin-polarised): 1.7 min on 16 vCPUs (AMD EPYC).", "Together these used 76 vCPU-minutes."]}}